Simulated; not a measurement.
{"formula": "Mn3OCl5", "space_group": "P-1", "property": "orbital make-up of the electronic states", "method": {"name": "r²SCAN+U+rVV10 (U = 1.7 eV on Mn), with Löwdin's projections of the states", "program": "our DFT code", "known_error": "In our tests on eleven compounds of Cr to Ni, VASP's U, which acts on other orbitals than our DFT code's, gave the d states 1 to 9 points more of the valence edge, in one made the lowest empty state another band's, and moved the d states' centre up by up to 0.4 eV and the anion's p down by up to 0.6 in the five where those were compared, while another choice of orbitals often changes a share by 10 to 60% of itself."}, "notes": ["Our DFT code projects the states on free atoms' orbitals, made orthogonal by Löwdin's method, and our own script averages over energy, so counts and shares are approximate.", "A shell's centre is the mean energy of the middle 80% of its filled states, over all its element's atoms, and its marks are the means around their 10% and 90% points. Its count includes its share of the bonds, so a formally empty shell has one too.", "What a shell has below the lowest energy that is counted, as in the 2s bands of N, O and F, is left out, so its count can be short.", "Energies are from the valence-band top, and states are counted down to −12 eV. A shell may have gaps between its marks, so its centre is a mean and needn't be a level. Weight in a distant band can pull a mark far out, and the centre too.", "The U lowers the filled states of the shell that it acts on and raises the empty ones, so these figures depend on its size.", "The shares of the highest filled and the lowest empty state are means over any states that are degenerate with them. Those within 0.3 eV can differ, since a flatter band nearby can outweigh that state.", "The rest of the states lies in shells that aren't named, such as most elements' outer s, or in no orbital, as between the atoms. Most metals' empty p shells aren't projected on, so their neighbours' counts and shares take in part of that weight.", "The remaining notes are on the crystal's structure and ground state.", "In our tests on five chlorides and bromides, the gap in r²SCAN with a U was up to 1.5 eV too narrow.", "r²SCAN+U+rVV10 can choose the wrong magnetic order, or give one to a crystal that really has none."], "caution": "The crystal's structure or ground state is in some doubt; see the notes after the results.", "structure": {"cell": {"a": 7.192, "b": 6.784, "c": 8.084, "alpha": 102.67, "beta": 103.9, "gamma": 89.25}, "sites": [["Mn", "1a", 0, 0, 0], ["Mn", "1c", 0, 0.5, 0], ["Mn", "2i", 0.3193, 0.3242, 0.2792], ["Mn", "2i", 0.3423, 0.8281, 0.3394], ["O", "2i", 0.134, 0.2554, 0.027], ["Cl", "2i", 0.0688, 0.5878, 0.3165], ["Cl", "2i", 0.0755, 0.0756, 0.3162], ["Cl", "2i", 0.4172, 0.9173, 0.6693], ["Cl", "2i", 0.277, 0.7446, 0.0105], ["Cl", "2i", 0.4121, 0.4222, 0.6513]], "relaxed_in": "r²SCAN+U+rVV10 (U = 1.7 eV on Mn)", "starting_structure": "a calculated one from the Alexandria database"}, "values": {"filled_shells": {"Mn 3d": {"electrons_per_atom": 5.1, "centre_eV": -3.22, "lower_mark_eV": -4.9, "upper_mark_eV": -0.9}, "O 2p": {"electrons_per_atom": 5.1, "centre_eV": -2.86, "lower_mark_eV": -5.2, "upper_mark_eV": -0.8}, "Cl 3p": {"electrons_per_atom": 5.6, "centre_eV": -2.87, "lower_mark_eV": -4.6, "upper_mark_eV": -0.9}}, "shares_within_0.3_eV_of_the_valence_band_top_percent": {"Cl 3p": 62, "Mn 3d": 34, "O 2p": 3, "the rest": 1}, "shares_within_0.3_eV_of_the_conduction_band_bottom_percent": {"Mn 3d": 45, "O 2p": 31, "Cl 3p": 19, "the rest": 6}, "shares_of_the_highest_filled_state_percent": {"Cl 3p": 66, "Mn 3d": 33, "the rest": 1}, "shares_of_the_lowest_empty_state_percent": {"Mn 3d": 44, "O 2p": 35, "Cl 3p": 15, "the rest": 5}}, "ground_state": {"method": "r²SCAN+U+rVV10", "program": "our DFT code", "energy_above_hull_meV_per_atom": 116, "magnetic_order": "antiferromagnetic", "kind_of_order_is_decided_in_this_method": false}, "notes_on_the_results": {"notes": ["The remaining notes are on the crystal's structure and ground state.", "The crystal's relaxation moved far from the starting structure.", "The magnetic order is undecided, since the lowest states are too close to rank with confidence.", "The electrons with a U may settle in several states, and this is the lowest that a search found in this cell."]}, "run_times": {"this_property": ["Our DFT code, r²SCAN+U+rVV10 single point with density of states (36 atoms, 60 k-points, 288-point k-mesh for the density of states, spin-polarised): 4.1 min on 16 vCPUs (AMD EPYC)."]}}